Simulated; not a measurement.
{"formula": "Tl2ScInF6", "space_group": "R-3", "property": "refractive index and optical absorption", "method": {"name": "r²SCAN by independent particles, moved to HSE06's gap, without excitons, local fields, phonons or spin–orbit coupling", "program": "dft", "known_error": "In our tests on 54 crystals with direct gaps over 1.2 eV, it missed the refractive index measured below the gap by 3% on average, while Abbe numbers were about a quarter too high, and absorption near the edge was often only half the measured."}, "notes": ["The onsets share the error of HSE06's gap. In our tests on ten halides of Tl or Pb, HSE06 without spin–orbit coupling missed the measured gap by 0.3 eV on average, either way.", "In our tests on five halides of Tl or Pb, HSE06's gap with the coupling was 0.4 to 1.0 eV narrower than the measured one.", "Coordinates of k are in the reciprocal axes of the conventional cell.", "The remaining notes are on the crystal's structure and ground state.", "The gap of a halide in r²SCAN is typically 25 to 35% too narrow, by our tests.", "With spin–orbit coupling a gap in r²SCAN is usually too narrow, so it needn't be nearer the real one than the gap without."], "caution": "Some of these results are doubtful; see the notes after them.", "values": {"refractive_index_at_long_wavelengths": 1.89, "electronic_permittivity": 3.56, "refractive_index_at_589_nm": 1.96, "refractive_index_at_589_nm_by_polarisation": {"across c": 1.9, "along c": 2.07}, "birefringence_at_long_wavelengths": 0.128, "birefringence_at_589_nm": 0.177, "abbe_number": 16, "onset_of_direct_absorption_at_1_per_μm_eV": 4.08, "onset_above_band_gap_eV": 0.65, "onset_of_direct_absorption_at_10_per_μm_eV": 4.11, "direct_absorption_at_589_nm_per_μm": 0, "efficiency_of_an_ideal_solar_cell_0.5_μm_thick_by_direct_absorption_percent": 0.0}, "structure": {"cell": {"a": 6.652, "c": 14.488}, "sites": [["Tl", "6c", 0, 0, 0.2462], ["Sc", "3a", 0, 0, 0], ["In", "3b", 0, 0, 0.5], ["F", "18f", 0.0463, 0.2646, 0.0829]], "relaxed_in": "r²SCAN", "starting_structure": "a calculated one from the Alexandria database"}, "ground_state": {"method": "r²SCAN", "program": "dft", "energy_above_hull_meV_per_atom": 53, "magnetic_order": "none"}, "notes_on_the_results": {"notes": ["Every transition is moved up by 0.62 eV, which makes the least direct gap 4.08 eV, as in HSE06. The band gap in HSE06 is 3.43 eV, and without phonons nothing is absorbed between the two.", "The transition across r²SCAN's least direct gap, at a point near k = (0.68, −0.45, 0.39), is allowed: its Kane energy 2|p|²/m is 1.53 eV, as a mean over polarisations (0.66 across c and 3.3 along c).", "Up to 11 eV, the mean ε₂, smoothed by 0.1 eV, has 5 peaks, of which the lowest in energy and the most prominent are 6.2 at 4.4 eV, 3.4 at 5.7 eV, 3.5 at 6.4 eV and 4.7 at 9.1 eV.", "Spin–orbit coupling, which is left out, narrows the least direct gap by 0.17 eV, and may move the onsets by as much."]}, "run_times": {"this_property": ["HSE06 single point with band energies (10 atoms, 4×4×4 k-mesh, bands at 3 k-points): 38 s on 16 vCPUs (Intel Xeon).", "r²SCAN single point with independent-particle optics (10 atoms, 98 k-points, 88 bands, k·p interpolation between the k-points): 52 s on 4 vCPUs (Intel Xeon).", "r²SCAN single point with independent-particle optics (10 atoms, 98 k-points, 1 k-point for the optics, 24 empty bands): 21 s on 4 vCPUs (Intel Xeon).", "Together these used 15 vCPU-minutes."]}}